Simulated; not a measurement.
{"formula": "Na3OsH7", "space_group": "P4_2/mnm", "property": "elastic stiffness", "method": {"name": "r²SCAN, from the stresses under strains of about 1% with the atoms relaxed, at 0 K", "program": "dft", "known_error": "In our tests of r²SCAN on semiconductors and insulators without moments, the bulk modulus was typically 6% from the measured one (167 crystals), and the shear modulus 4%, mostly too high (57)."}, "notes": ["The constants are the independent ones, in Voigt's notation, with x along a and y in the plane of a and b.", "The first three moduli are a polycrystal's, as Hill's means of Reuss's and Voigt's bounds, and they give the sound speeds and the Debye temperature. The hydrostatic bulk modulus is a single crystal's, in the limit of zero pressure. The minimum conductivity is Cahill's estimate of what vibrations alone would carry in the same solid fully disordered, at high temperature, and isn't the crystal's.", "An elastically stable crystal can still have unstable vibrations.", "The values leave out spin–orbit coupling.", "The remaining notes are on the crystal's structure and ground state.", "The gap in r²SCAN is typically 20 to 30% too narrow, by our tests.", "With spin–orbit coupling a gap in r²SCAN is usually too narrow, so it needn't be nearer the real one than the gap without."], "structure": {"cell": {"a": 9.504, "c": 5.251}, "sites": [["Na", "4f", 0.117, 0.117, 0], ["Na", "8i", 0.2003, 0.4669, 0], ["Os", "4g", 0.2014, 0.7986, 0], ["H", "4g", 0.3256, 0.6744, 0], ["H", "8i", 0.0684, 0.675, 0], ["H", "8j", 0.2586, 0.2586, 0.2029], ["H", "8j", 0.3972, 0.3972, 0.3033]], "relaxed_in": "r²SCAN", "starting_structure": "a calculated one from the Materials Project"}, "values": {"bulk_modulus_GPa": 31.6, "shear_modulus_GPa": 19.3, "young_modulus_GPa": 48.0, "poisson_ratio": 0.25, "elastically_stable": true, "elastic_constants_GPa": {"C11": 64.8, "C12": 12.8, "C13": 16.3, "C33": 63.8, "C44": 18.0, "C66": 13.5}, "density_g_per_cm3": 3.73, "hydrostatic_bulk_modulus_GPa": 31.6, "bulk_modulus_bounds_GPa": [31.6, 31.6], "shear_modulus_bounds_GPa": [18.8, 19.8], "universal_anisotropy_index": 0.26, "bulk_over_shear_modulus": 1.64, "young_moduli_along_x_y_z_GPa": [59.4, 59.4, 57.0], "linear_compressibilities_along_x_y_z_per_TPa": [10.7, 10.7, 10.2], "longitudinal_sound_speed_km_per_s": 3.92, "transverse_sound_speed_km_per_s": 2.27, "mean_sound_speed_km_per_s": 2.52, "debye_temperature_K": 340, "minimum_lattice_thermal_conductivity_W_per_m_K": 0.97}, "ground_state": {"method": "r²SCAN", "program": "dft", "energy_above_hull_meV_per_atom": 0, "magnetic_order": "none"}, "run_times": {"this_property": ["r²SCAN relaxation in a fixed cell for the elastic constants, 5 runs (44 atoms, 54 k-points): from 12 s (1 step) to 26 s (5 steps) on 16 vCPUs (AMD EPYC), summing to 1.8 min."]}}